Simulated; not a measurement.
{"formula": "Ag2CuSnSe3S", "space_group": "Cm", "property": "Mössbauer parameters", "of": {"nucleus": "119Sn"}, "method": {"name": "r²SCAN+rVV10", "program": "dft", "known_error": "In our tests its isomer shifts missed 27 measured ones by 0.12 mm/s on average, and its splittings were typically a quarter off, and too large for tin(II)."}, "notes": ["The parameters are for atoms at rest. Velocities are for the γ ray of 23.87 keV. The splitting has the sign of eQVzz, for the excited level's tabulated quadrupole moment Q of −132 mb (Stone, IAEA, INDC(NDS)-0833, 2021).", "The isomer shift is against CaSnO₃ or SnO₂, from the density at the nucleus by a straight line that is fitted to the measured shifts of 27 sites. How well it ranks similar crystals hasn't been tested.", "Spin–orbit coupling is left out, which can move the gradients at and beside Sn. In our tests it moved some heavy elements' by next to nothing, and Bi's in Bi₂Se₃ by over half.", "Where the asymmetry is near 1, the signs and Vzz's axis say little."], "values": {"sites": {"Sn": {"isomer_shift_mm_per_s": 1.75, "quadrupole_splitting_mm_per_s": 0.08, "Vzz_1e21_V_per_m2": -0.9, "asymmetry": 0.86, "Vzz_axis": "at 53° to its shortest bond (to S)"}}}, "structure": {"cell": {"a": 7.797, "b": 7.992, "c": 7.308, "beta": 122.24}, "sites": [["Ag", "4b", 0, 0.2336, 0], ["Cu", "2a", 0.4792, 0, 0.4807], ["Sn", "2a", 0.9932, 0, 0.4888], ["Se", "2a", 0.6059, 0, 0.2463], ["Se", "4b", 0.1088, 0.2664, 0.7221], ["S", "2a", 0.1392, 0, 0.2648]], "relaxed_in": "r²SCAN+rVV10", "starting_structure": "a calculated one from the Open Quantum Materials Database"}, "ground_state": {"method": "r²SCAN+rVV10", "program": "dft", "energy_above_hull_meV_per_atom": 48, "magnetic_order": "none"}, "notes_on_the_results": {"notes": ["By Löwdin's projections, Sn's valence shell holds 1.29 s and 2.00 p electrons, of which the p orbital along the axis of Vzz holds 0.67 electrons, and the two across it 0.67 each on average. These counts move charge from anions to cations, so they compare only between sites with like neighbours, and to about 0.03 electron. In our tests an imbalance of under 0.2 electron followed the gradient poorly. In a few test crystals an s electron was worth about +3.6 mm/s of shift, and a p electron −0.4."]}, "run_times": {"this_property": ["r²SCAN+rVV10 single point with electric field gradients, 2 runs (8 atoms): 34 s (972 k-points) and 61 s (2,025 k-points) on 16 vCPUs (AMD EPYC).", "r²SCAN+rVV10 single point (8 atoms, 512 k-points): 30 s on 16 vCPUs (AMD EPYC).", "Together these used 33 vCPU-minutes."]}}